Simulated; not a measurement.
{"formula": "Sr2PdTeO6", "space_group": "C2/m", "property": "refractive index and optical absorption", "method": {"name": "r²SCAN by independent particles, moved to HSE06's gap, without excitons, local fields, phonons or spin–orbit coupling", "program": "dft", "known_error": "In our tests on 54 crystals with direct gaps over 1.2 eV, it missed the refractive index measured below the gap by 3% on average, while Abbe numbers were about a quarter too high, and absorption near the edge was often only half the measured."}, "notes": ["If p, d or f levels of Te form a band edge, spin–orbit coupling mixes them, which can brighten a weak or forbidden transition, though not one that parity forbids, and can shrink the spread between polarisations.", "If this gap lies between the filled and the empty d levels of Pd, excitations within that shell can absorb light far below it.", "The onsets share the error of HSE06's gap. We have no test on such crystals, and in our tests on nine compounds of Pd, Pt or Ir without moments, none an oxide, fluoride or chloride, HSE06 missed the measured gap by 0.3 eV on average, either way.", "Coordinates of k are in the reciprocal axes of the conventional cell.", "The remaining notes are on the crystal's structure and ground state.", "In our tests on compounds of Rh, Ir, Pd, Pt or Au with oxygen or a halogen, the gap in r²SCAN was typically 30 to 50% narrower than HSE06's, which may itself be too wide."], "structure": {"cell": {"a": 10.762, "b": 5.406, "c": 5.052, "beta": 109.76}, "sites": [["Sr", "4i", 0.2309, 0, 0.7158], ["Pd", "2a", 0, 0, 0], ["Te", "2d", 0, 0.5, 0.5], ["O", "4i", 0.3263, 0, 0.2307], ["O", "8j", 0.0715, 0.2494, 0.3115]], "relaxed_in": "r²SCAN", "starting_structure": "a calculated one from the Alexandria database"}, "values": {"refractive_index_at_long_wavelengths": 2.02, "electronic_permittivity": 4.09, "refractive_index_at_589_nm": 2.08, "refractive_index_at_589_nm_by_polarisation": {"at 10° from a": 1.97, "along b": 2.1, "nearly perpendicular to the ab plane": 2.16}, "birefringence_at_long_wavelengths": 0.163, "birefringence_at_589_nm": 0.198, "abbe_number": 25, "onset_of_direct_absorption_at_1_per_μm_eV": 3.62, "onset_above_band_gap_eV": 0.4, "onset_of_direct_absorption_at_10_per_μm_eV": 4.76, "direct_absorption_at_589_nm_per_μm": 0, "efficiency_of_an_ideal_solar_cell_0.5_μm_thick_by_direct_absorption_percent": 1.0}, "ground_state": {"method": "r²SCAN", "program": "dft", "energy_above_hull_meV_per_atom": 14, "magnetic_order": "none"}, "notes_on_the_results": {"notes": ["Every transition is moved up by 1.48 eV, which makes the least direct gap 3.22 eV, as in HSE06. That is also its band gap.", "The transition across r²SCAN's least direct gap, at a point near k = (0, 0.51, 0.5), is forbidden or nearly so: its Kane energy 2|p|²/m is under 0.01 eV. The first transition at that point whose mean Kane energy is 1 eV or more lies 2.80 eV higher.", "Direct absorption that is under 1 per μm, but can still matter in a thick piece, begins at the least direct gap of 3.22 eV.", "Some polarisation reaches 1 per μm at 3.56 eV, and at 4.08 eV all of them do, a spread of 0.52 eV. The first polarisation lies at 34° from c and the last along b, 90° apart.", "Up to 10 eV, the mean ε₂, smoothed, has a peak of 4.7 at 5.7 eV."]}, "run_times": {"this_property": ["HSE06 single point with band energies (10 atoms, 75 k-points, bands at 6 k-points): 19 s on 16 vCPUs (AMD EPYC).", "r²SCAN single point with independent-particle optics, 2 runs (10 atoms, 135 k-points): 13 s (1 k-point for the optics, 30 empty bands) and 3.3 min (46 empty bands) on 4 vCPUs (AMD EPYC).", "Together these used 19 vCPU-minutes."]}}